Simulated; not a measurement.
{"formula": "CeAmPo6", "space_group": "Amm2", "property": "relaxed structure and formation energy", "method": {"name": "r²SCAN+rVV10", "program": "dft", "known_error": "On compounds of Pa to Cm in our tests, with or without rVV10, it missed over 50 measured formation enthalpies by 0.07 to 0.08 eV per atom and 147 volumes by 2.2% on average."}, "notes": ["One compound that might be among its lowest competing phases, Ce₁₀Po₁₉ (structure by analogy, space group P4_2/n, with 58 atoms in its primitive cell), went uncalculated, so the energy above the hull may be too low.", "DFT took every step of the relaxation. No distortion of lower symmetry was looked for, except any that an order of spins or orbitals brings, so the crystal may be unstable against one.", "The values with spin–orbit coupling rest on a further run, with no atom moved and the spins started along c. All the others leave it out. With Pa to Cm we haven't tested the coupling's effect on the formation energy against measurement, and it can differ much between functionals and between programs.", "The hull is built from a list of measured and predicted phases of these elements, in the same method. Most of those were relaxed by a learned potential and then loosely by DFT, which in a few left the potential's cell as it was.", "In our tests the cohesive energies of Th to Cm missed by up to 1 eV per atom.", "Without spin–orbit coupling, which lowers free atoms of Tl, Pb, Bi and Po, the cohesive energy is too high.", "The density takes Po's mass number as 209.", "The density takes Am's mass number as 243.", "The states at the Fermi level are averaged over about 0.1 eV.", "A label such as Po1 counts that element's sites, in the structure's order.", "Our list of phases has no other structure of this formula, so none was compared.", "Nearly all the compounds of Am and Po from which the hull is built are copies of like elements' compounds, so a missing competing phase is likelier than usual.", "r²SCAN leaves the 4f electron of trivalent Ce at the Fermi level, which can make an insulator a metal. A partly filled 4f shell has several states in r²SCAN, and a calculation can end in one that is up to 0.1 eV per atom above the lowest.", "A partly filled 5f shell has several states in r²SCAN, and a calculation can end in one that is up to 0.1 eV per atom above the lowest, with another gap and another ranking of the magnetic orders. In our tests, r²SCAN's volumes for metals with moments on americium ran from 4 to 15% too large. In our tests against measurement, r²SCAN bound trivalent americium too weakly, by about 0.8 eV for each Am atom, and tetravalent by 0.4. So it can make americium divalent where it really isn't.", "The moments on americium are the spins alone, without the orbital moment. In trivalent americium, the usual kind, the orbital moment cancels the spin, so americium may really have no moment.", "DFT can miss strong correlation in the 5f bands of americium, so the real states at the Fermi level may be quite different.", "r²SCAN+rVV10 can give a metal moments that are too large, or that the real one lacks, and can choose the wrong order.", "The moment on Ce is the spin alone, without the orbital moment, which opposes the spin and is usually larger."], "caution": "Some of these results are doubtful; see the notes after them.", "values": {"formation_energy_eV_per_atom": -0.852, "energy_above_hull_meV_per_atom": 13, "cohesive_energy_eV_per_atom": 3.56, "band_gap_eV": 0.0, "states_at_fermi_level_per_eV_per_atom": 0.62, "unenhanced_sommerfeld_coefficient_mJ_per_K2_per_mol_of_atoms": 1.46, "density_g_per_cm3": 9.9, "volume_Å3_per_atom": 34.33, "magnetic_order": "ferromagnetic", "kind_of_order_is_decided_in_this_method": false, "net_moment_μB_per_formula_unit": 6.94, "formation_energy_with_spin_orbit_eV_per_atom": -0.777, "band_gap_with_spin_orbit_eV": 0.0, "states_at_fermi_level_with_spin_orbit_per_eV_per_atom": 0.88, "dimensions_of_bonding": 2, "is_polar": true, "nearest_neighbours_Å": {"Po–Po": 3.21, "Am–Po": 3.33, "Ce–Po": 3.34}, "neighbours": {"Ce": "9 Po at 3.34 to 3.46 Å", "Am": "9 Po at 3.33 to 3.49 Å", "Po1 and Po6": "4 Po at 3.21 Å and 2 Am at 3.47 to 3.49 Å", "Po2 and Po4": "4 Po at 3.21 Å and 2 Ce at 3.45 to 3.46 Å", "Po3": "4 Am at 3.33 Å and 1 Ce at 3.36 Å", "Po5": "4 Ce at 3.34 Å and 1 Am at 3.35 Å"}, "lowest_mixture_of_other_formulas": [{"formula": "CePo3", "space_group": "Cmcm", "share_of_atoms": 0.5, "formation_energy_eV_per_atom": -0.967, "structure_is_by_analogy": true}, {"formula": "AmPo2", "space_group": "P4/nmm", "share_of_atoms": 0.375, "formation_energy_eV_per_atom": -1.01, "structure_is_by_analogy": true}, {"formula": "Po", "space_group": "P3_221", "share_of_atoms": 0.125, "formation_energy_eV_per_atom": -0.024, "lies_below_the_elements_reference": true, "structure_is_by_analogy": true}], "energy_above_that_mixture_meV_per_atom": 13}, "structure": {"cell": {"a": 4.543, "b": 4.542, "c": 26.622}, "sites": [["Ce", "2a", 0, 0, 0], ["Am", "2b", 0.5, 0, 0.34], ["Po", "2a", 0, 0, 0.2406], ["Po", "2a", 0, 0, 0.5978], ["Po", "2a", 0, 0, 0.8736], ["Po", "2b", 0.5, 0, 0.0982], ["Po", "2b", 0.5, 0, 0.4659], ["Po", "2b", 0.5, 0, 0.7414]], "relaxed_in": "r²SCAN+rVV10", "before_relaxation": {"source": "a guess, made by putting other elements into another crystal's structure, with its cell estimated from like compounds, by learned potentials and a fit to DFT's volumes", "space_group": "Amm2", "cell": {"a": 4.575, "b": 4.569, "c": 27.263}, "sites": [["Ce", "2a", 0, 0, 0], ["Am", "2b", 0.5, 0, 0.341], ["Po", "2a", 0, 0, 0.2475], ["Po", "2a", 0, 0, 0.5918], ["Po", "2a", 0, 0, 0.8781], ["Po", "2b", 0.5, 0, 0.0918], ["Po", "2b", 0.5, 0, 0.4661], ["Po", "2b", 0.5, 0, 0.7476]]}}, "notes_on_the_results": {"notes": ["The strongest bonds, judged by their lengths, form layers, and the shortest contact between those is Po–Po at 4.42 Å.", "The formation energy is relative to fcc Ce, double hcp Am (antiferromagnetic in r²SCAN+rVV10, unlike the real metal) and simple cubic Po.", "The relaxed crystal is itself among the listed phases, one built by analogy with a form of NdUTe₆.", "Polonium and americium have no stable isotopes, so this crystal is radioactive.", "The magnetic order is undecided, since the lowest states are too close to rank with confidence.", "Spin–orbit coupling's change in the states at the Fermi level is so large that it may come from a sharp peak in the density of states, and is then unreliable."]}, "run_times": {"relaxation_and_ground_state": ["r²SCAN+rVV10 single point, 2 runs (8 atoms, spin-polarised): 4.5 min (120 k-points, light settings) and 11 min (30 k-points) on 4 vCPUs (Intel Xeon).", "r²SCAN+rVV10 single point, 11 runs (spin-polarised, light settings): from 61 s (8 atoms, 384 k-points) to 43 min (32 atoms, 96 k-points) on 16 vCPUs, summing to 92 min.", "r²SCAN+rVV10 relaxation, 2 runs (8 atoms, spin-polarised): 18 min (160 k-points, 20 steps) and 19 min (432 k-points, 11 steps) on 16 vCPUs (Intel Xeon).", "r²SCAN+rVV10 relaxation, 2 runs (16 atoms, 216 k-points, spin-polarised, 5 steps): 62 to 64 min each on 32 vCPUs (Intel Xeon).", "r²SCAN+rVV10 relaxation, with its SCF unconverged, 2 runs (16 atoms, 216 k-points, spin-polarised): 28 min each on 16 vCPUs (Intel Xeon).", "r²SCAN+rVV10 single point with band energies (8 atoms, 432 k-points, bands at 152 k-points, spin-polarised): 2.3 min on 16 vCPUs (AMD EPYC).", "r²SCAN+rVV10 single point with density of states (8 atoms, 100 k-points, 800-point k-mesh for the density of states, spin-polarised): 2.1 min on 16 vCPUs (Intel Xeon).", "r²SCAN+rVV10+SOC single point with density of states (8 atoms, 100 k-points, 800-point k-mesh for the density of states): 31 min on 16 vCPUs (Intel Xeon).", "Together these used 127 vCPU-hours."]}}